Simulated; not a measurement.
{"formula": "Mg3MnO4", "space_group": "I4/mmm", "property": "magnetocrystalline anisotropy and orbital moments", "method": {"name": "r²SCAN with spin–orbit coupling, in the projected form, by second variation", "program": "dft", "known_error": "On insulators with first-row d³ or high-spin d⁵ ions in our tests, it missed the measured anisotropy by up to 0.35 meV per magnetic atom. On eight of those in the DFT code, second variation missed by up to 0.13 meV, which was half of that crystal's measured value, and gave the wrong sign for one with a tiny anisotropy. r²SCAN has no unique form for spins that can tilt. On 60 random magnets with small cells, in the DFT code but with older PAW data and coarser k-meshes, the spin–orbit part in its multicollinear form, which we trust less, differed from the projected form's by a median of 21%, and had the other sign for 6. In the projected form, second variation came within 10% of self-consistent runs for 56 of the 58 of those that had both."}, "notes": ["The anisotropy is for 0 K, and includes the dipolar energy. We haven't tested the orbital moments against measurements.", "An element's sites are numbered as they come in the structure.", "The remaining notes are on the crystal's structure and ground state.", "In our tests on oxides of divalent Mn or Ni, the gap in r²SCAN with a U was mostly too narrow, by up to 1.8 eV.", "r²SCAN+U can choose the wrong magnetic order, or give one to a crystal that really has none."], "values": {"anisotropy_constant_MJ_per_m3": 0.048, "anisotropy_energy_meV_per_magnetic_atom": 0.023, "easy_axis": "c", "hard_axis": "[1 −1 0]", "direction_is_clear_of_the_known_error": false, "orbital_moments_μB": {"spins along c": {"Mn": 0.003}, "spins along [110]": {"Mn": 0.003}}}, "structure": {"cell": {"a": 4.278, "c": 8.567}, "sites": [["Mg", "2a", 0, 0, 0], ["Mg", "4d", 0, 0.5, 0.25], ["Mn", "2b", 0, 0, 0.5], ["O", "4c", 0, 0.5, 0], ["O", "4e", 0, 0, 0.2408]], "relaxed_in": "r²SCAN+U (U = 1.7 eV on Mn)", "starting_structure": "a calculated one from the Materials Project"}, "ground_state": {"method": "r²SCAN+U", "program": "dft", "energy_above_hull_meV_per_atom": 24, "magnetic_order": "antiferromagnetic"}, "notes_on_the_results": {"notes": ["In the calculated order, spins are opposed in all of the Mn–Mn pairs at 4.28 Å and in half at 5.24 Å. The real crystal's pattern can be another.", "Spin–orbit coupling is added to the collinear state by second variation. In r²SCAN the spin moments within atomic spheres are Mn ±4.12, O2 ±0.04 μB. This calculation leaves out the U, so its moments and gap differ from the ground state's. Without spin–orbit coupling, and on a rough k-mesh, the gap is about 2.3 eV.", "The easiest direction comes out as c. Spins along [110] cost 0.0233 meV per magnetic atom more, and along [1 −1 0], the hardest, 0.0463. The barrier between the first two is K = 0.048 MJ/m³. K is less than semilocal functionals usually miss by in an insulator, so which direction is easier isn't settled. The order has less symmetry than the crystal, and this is for the domain whose spins are reversed by the shortest step along [1 −1 1] and kept by that along [111].", "In meV per magnetic atom, the energy along [110] less that along c is made of +0.0003 from spin–orbit coupling in second variation and +0.0230 from the dipolar fields between the atoms (without a sample's shape). Half the change in each element's spin–orbit energy is Mg +0.0003, Mn −0.0023, O +0.0017. That splits what two elements cause together equally between them, and would add up to the first part if second order were exact. Here the shares add up to −0.0003, which is far from it, so they are at best a rough guide to which element causes the anisotropy.", "Orbital moments are means over a site's atoms, projected on orthogonalised (Löwdin) atomic orbitals, in second variation, and positive where parallel to the atom's spin.", "The dipolar part is summed over the spin density of the run without spin–orbit coupling. It leaves out each atom's field on itself, taking an atom to be all the points that lie nearest to it. With touching spheres as the atoms, it would be +0.0286 meV per magnetic atom, in place of +0.0230.", "In its projected form, r²SCAN sees the spin density only along the direction that is being tested, so a tilt of the spins away from that direction has no exchange field.", "By the DFT code's own check, second variation's spin–orbit part may be off even in sign, through terms of higher order in the coupling or too coarse a k-mesh.", "The finest k-mesh has 512 points, with a smearing of 0.05 eV. The directions are compared by their free energies at that smearing. The PAW data and the cutoff, of 594 eV, are the defaults of the DFT code."]}, "run_times": {"this_property": ["r²SCAN single point (16 atoms, 64 k-points, spin-polarised): 13 s on 4 vCPUs (Intel Xeon).", "NumPy and SciPy, dipolar sum over the spin density: 9 s on 4 vCPUs (Intel Xeon).", "r²SCAN single point with force-theorem magnetic anisotropy, continued from the converged state, 2 runs (16 atoms, 64 k-points, spin-polarised): 48 s and 2.2 min (512-point k-mesh for the non-self-consistent bands) on 4 vCPUs (Intel Xeon).", "Together these used 14 vCPU-minutes."]}}